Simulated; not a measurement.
{"formula": "SrAg6O4", "space_group": "Pnna", "property": "electronic permittivity and Born charges", "method": {"name": "HSE06 perturbation theory, with the ions held, on the structure from r²SCAN", "program": "dft", "known_error": "In our tests of HSE06 on 19 crystals without moments, the electronic permittivity was typically 2% from the measured one, and at worst 35% too low."}, "notes": ["The indices and the reflectance, at normal incidence, hold well below the gap and above the vibrations, and the polarisability is by Clausius and Mossotti's relation. A single permittivity is a mean over directions, and the single index and the reflectance follow from the mean electronic permittivity. The principal indices are listed lowest first, and the birefringence is their spread.", "Tensors have x along a and y in the plane of a and b, and a Born tensor is that of the atom at its site's listed position, with a row for each direction of the field. An element's sites are numbered in the structure's order.", "The structure's stability wasn't tested in HSE06.", "The remaining notes are on the crystal's structure and ground state.", "r²SCAN puts Cu's and Ag's filled d levels too high, so such a compound's gap is typically 0.8 to 1.5 eV too narrow, and can close."], "caution": "Some of these results are doubtful; see the notes after them.", "values": {"electronic_permittivity": 5.75, "refractive_index": 2.4, "principal_refractive_indices": [2.394, 2.399, 2.399], "birefringence": 0.005, "reflectance_below_the_gap": 0.169, "electronic_polarisability_Å3_per_formula_unit": 26.5, "electronic_permittivity_tensor": [[5.73, 0, 0], [0, 5.75, 0], [0, 0, 5.75]], "born_charges_e": [{"site": "Ag1", "mean": 0.8, "tensor": [[0.48, -0.04, 0.31], [-0.18, 1.01, -0.93], [0.35, -0.66, 0.91]]}, {"site": "Ag2", "mean": 1.25, "tensor": [[1.39, 0, 0], [0, 1.17, -0.21], [0, -0.17, 1.2]]}, {"site": "Ag3", "mean": 0.75, "tensor": [[0.21, 0.08, 0.16], [-0.12, 1.29, 0.68], [0.03, 0.71, 0.75]]}, {"site": "Ag4", "mean": 0.93, "tensor": [[1.38, 0.12, -0.53], [0.11, 0.44, -0.19], [-0.66, -0.08, 0.98]]}, {"site": "Sr", "mean": 2.86, "tensor": [[2.66, 0.2, 0], [-0.04, 3.1, 0], [0, 0, 2.82]]}, {"site": "O1", "mean": -2.16, "tensor": [[-2.06, 0.12, -0.04], [-0.02, -2.24, -0.15], [0.3, -0.19, -2.17]]}, {"site": "O2", "mean": -1.98, "tensor": [[-1.79, -0.06, -0.12], [-0.04, -2.14, 0.09], [0.12, -0.05, -2.02]]}]}, "structure": {"cell": {"a": 6.497, "b": 12.459, "c": 8.937}, "sites": [["Ag", "4a", 0, 0, 0], ["Ag", "4d", 0.0933, 0.25, 0.25], ["Ag", "8e", 0.076, 0.739, 0.4604], ["Ag", "8e", 0.2076, 0.1212, 0.7355], ["Sr", "4c", 0.25, 0, 0.382], ["O", "8e", 0.0457, 0.6199, 0.917], ["O", "8e", 0.0923, 0.6033, 0.3268]], "relaxed_in": "r²SCAN", "starting_structure": "a measured one from the Crystallography Open Database"}, "ground_state": {"method": "r²SCAN", "program": "dft", "energy_above_hull_meV_per_atom": 2, "magnetic_order": "none"}, "notes_on_the_results": {"notes": ["Where the gap without exact exchange is narrow or closed, as it is here, HSE06's electronic permittivity can be far off."]}, "run_times": {"this_property": ["HSE06 single point (44 atoms, 12 k-points): 2.2 min on 16 vCPUs (Intel Xeon).", "HSE06 DFPT permittivity and Born charges with their ground state (44 atoms, 12 k-points, further k-points of its own for the field's response): 4.6 min on 32 vCPUs (AMD EPYC).", "Together these used 3.0 vCPU-hours."]}}